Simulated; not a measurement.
{"formula": "CaMn(CO3)2", "space_group": "R-3", "property": "effective masses", "method": {"name": "r²SCAN+U without spin–orbit coupling or phonons, as the bare bands' conductivity masses, averaged over each edge's carriers at 300 K", "program": "The DFT code and BoltzTraP2 26.3.1"}, "notes": ["A carrier's mass is the harmonic mean over directions.", "The distance to the next band is the least at one k-point, among the states within 0.1 eV of the edge.", "The masses are averaged over magnetic domains.", "The moments are held in their order, which a real crystal may have lost at 300 K. Another order, even of nearly the same energy, can halve or double a heavy mass.", "Values are capped at 50 mₑ. A heavier mass is only rough, and the interpolation's noise can make it far too light.", "These masses can depend strongly on the U, and with the same U two codes differed by a quarter in one of our tests. Real carriers in such a crystal may hop as small polarons, which are left out.", "The remaining notes are on the crystal's structure and ground state.", "In our tests on oxides of divalent Mn or Ni, the gap in r²SCAN with a U was mostly too narrow, by up to 1.8 eV.", "r²SCAN+U can choose the wrong magnetic order, or give one to a crystal that really has none."], "caution": "Some of these results are doubtful; see the notes after them.", "values": {"electron_mass_mₑ": 1.7, "electron_masses_by_direction_mₑ": {"in the ab plane": 1.4, "along c": 3.0}, "electron_density_of_states_mass_mₑ": 1.8, "effective_density_of_conduction_states_at_300_K_per_cm3": 6.1e+19, "distance_to_the_next_conduction_band_of_its_spin_eV": 0.24, "hole_mass_mₑ": 15, "hole_masses_by_direction_mₑ": {"in the ab plane": 11, "along c": "over 50"}, "hole_density_of_states_mass_mₑ": 16, "effective_density_of_valence_states_at_300_K_per_cm3": 1.7e+21, "distance_to_the_next_valence_band_of_its_spin_eV": 0.0}, "structure": {"cell": {"a": 4.89, "c": 16.292}, "sites": [["Ca", "3a", 0, 0, 0], ["Mn", "3b", 0, 0, 0.5], ["C", "6c", 0, 0, 0.2454], ["O", "18f", 0.0194, 0.2722, 0.2462]], "relaxed_in": "r²SCAN+U (U = 1.7 eV on Mn)", "starting_structure": "a calculated one from the Open Quantum Materials Database"}, "ground_state": {"method": "r²SCAN+U", "program": "dft", "energy_above_hull_meV_per_atom": 0, "magnetic_order": "antiferromagnetic"}, "notes_on_the_results": {"notes": ["Holes: 10.7 mₑ in the ab plane and 63 along c, with a harmonic mean of 14.8. Their density-of-states mass, with all bands and valleys, is 16.3 mₑ. At the edge's own wavevector, the next band of its spin lies 0.08 eV lower. Among the states within 0.1 eV of the edge, that vertical distance falls to zero.", "The magnetic cell is twice as large as the crystal's primitive cell. That folds the bands, so the next band can be the same one, brought from another wavevector."], "on_the_method": {"known_error": "We have no test on magnets or on bands as narrow as its holes', whose masses depend strongly on the functional and the U, and whose real carriers often hop as small polarons."}}, "run_times": {"this_property": ["r²SCAN+U single point with band energies, 5 runs (20 atoms, 256 k-points, spin-polarised): from 23 s (bands at 102 k-points) to 44 s (bands at 320 k-points) on 16 vCPUs (AMD EPYC), summing to 2.7 min.", "BoltzTraP2, band interpolation and Boltzmann transport (20 atoms, 10 bands, 507 irreducible k-points): 9 s on 4 vCPUs (Intel Xeon).", "Together these used 44 vCPU-minutes."]}}